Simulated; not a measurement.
{"formula": "AgGaCr4S8", "space_group": "F-43m", "property": "effective masses", "method": {"name": "r²SCAN without spin–orbit coupling or phonons, as the bare bands' conductivity masses, averaged over each edge's carriers at 300 K", "program": "The DFT code and BoltzTraP2 26.3.1", "known_error": "We have no test on magnets or on bands as narrow as its holes', whose masses depend strongly on the functional, and whose real carriers often hop as small polarons."}, "notes": ["The distance to the next band is the least at one k-point, among the states within 0.1 eV of the edge.", "The masses are averaged over magnetic domains.", "The moments are held in their order, which a real crystal may have lost at 300 K. Another order, even of nearly the same energy, can halve or double a heavy mass.", "The remaining notes are on the crystal's structure and ground state.", "r²SCAN can choose the wrong magnetic order, or give one to a crystal that really has none."], "caution": "The crystal's structure or ground state is in some doubt; see the notes after the results.", "structure": {"cell": {"a": 10.099}, "sites": [["Ag", "4a", 0, 0, 0], ["Ga", "4c", 0.25, 0.25, 0.25], ["Cr", "16e", 0.6283, 0.6283, 0.6283], ["S", "16e", 0.3829, 0.3829, 0.3829], ["S", "16e", 0.8608, 0.8608, 0.8608]], "relaxed_in": "r²SCAN", "starting_structure": "a calculated one, made by putting other elements into a structure from the Materials Project or the Crystallography Open Database and relaxing it with the learned potential PET-OMat"}, "values": {"electron_mass_mₑ": 0.49, "electron_density_of_states_mass_mₑ": 0.46, "effective_density_of_conduction_states_at_300_K_per_cm3": 7.9e+18, "distance_to_the_next_conduction_band_of_its_spin_eV": 0.5, "hole_mass_mₑ": 3.1, "hole_density_of_states_mass_mₑ": 7.2, "effective_density_of_valence_states_at_300_K_per_cm3": 4.9e+20, "distance_to_the_next_valence_band_of_its_spin_eV": 0.0}, "ground_state": {"method": "r²SCAN", "program": "dft", "energy_above_hull_meV_per_atom": 0, "magnetic_order": "antiferromagnetic"}, "notes_on_the_results": {"notes": ["The magnetic cell is twice as large as the crystal's primitive cell. That folds the bands, so the next band can be the same one, brought from another wavevector.", "The remaining notes are on the crystal's structure and ground state.", "In its magnetic order, a distortion strains the crystal by up to 0.2%, which is averaged out in the structure that is given.", "Without a U, the gap in r²SCAN of a compound with moments on an open d shell can be several times too narrow."]}, "run_times": {"this_property": ["r²SCAN single point with band energies, 7 runs (28 atoms, 108 k-points, spin-polarised): from 28 s (bands at 1 k-point) to 4.0 min (bands at 320 k-points) on 16 vCPUs (AMD EPYC), summing to 14 min.", "BoltzTraP2, band interpolation and Boltzmann transport (28 atoms, 20 bands, 301 irreducible k-points): 9 s on 4 vCPUs (AMD EPYC).", "Together these used 3.7 vCPU-hours."]}}